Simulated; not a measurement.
{"fragment": "cyclo[C(CHCH3)CHCHCHCH]", "formula": "C7H8", "face": "NiAl(110)", "about": "Part of a network of reactions for the thermal atomic layer deposition of NiAl on itself. The slab was cut from the crystal at rev-vdW-DF2's lattice (a = 2.881 Å), and is 6.2 Å thick, with its lowest 50% of atoms held and Al and Ni outermost. In rev-vdW-DF2 it had the lowest surface energy of 8 endings of 5 low-index faces that aren't polar, each in its smallest cell, at chemical potentials midway between those of the film's equilibria with its two neighbouring solids. In rev-vdW-DF2's tests of this slab with Cl, CO and an adatom, a finer k-mesh than the energies' moved an energy of adsorption by up to 0.02 eV (1.2%), a wider cell (where the site was the same) by 0.01 eV (1.1%), and more held layers by 0.04 eV (2.9%), where the percentages are of those energies' mean size.", "method": "Plane-wave PAW DFT. rev-vdW-DF2 made the structures and vibrations, from starts that learned potentials proposed, and r²SCAN+rVV10, optB88-vdW and RPBE are single points on those structures. optB88-vdW is close kin to rev-vdW-DF2, so their agreement shows little, and RPBE has no dispersion, so it binds large fragments too weakly. A star marks what is adsorbed. Each fragment is alone in its cell on a clean face, where a film that grows is crowded and rough. Energies are electronic, with no zero-point energy unless they say so. The slab is Al32Ni32, with its lowest 32 atoms held, in a cell of 0.94 nm² by 22.5 Å, with a dipole correction. Its k-mesh is 2×2 shifted for structures and 3×3 for energies, which are extrapolated from a Gaussian smearing of 0.2 eV. Each energy had a search for lower electronic states. rev-vdW-DF2's also tested for a magnet, and the other methods have spin only where it found one. Free molecules and solids were relaxed in rev-vdW-DF2 too, in cells and meshes of their own, and each method has one cutoff for them and the slab. Atoms count as bonded within 1.22 times the sum of their covalent radii plus 0.1 Å, and hollows of different stacking aren't told apart. Wavenumbers are with the slab held still, so by the reduced mass the stretch of a bond to one of its atoms is too low, by up to about half where that atom is much the lighter.", "search": "The learned potential PET-MAD relaxed 112 starts, which were made by docking it at random sites. It then tried 96 changes to the lowest. Another learned potential relaxed 144 more starts. DFT relaxed 5 of the proposed structures.", "known_errors": ["Against 9 binding energies of H, O and small molecules on Ru, Rh and Ir, derived from measurements, the mean absolute error was 0.33 eV (29% of the mean size) in rev-vdW-DF2, 0.49 (43%) in r²SCAN+rVV10, 0.33 (29%) in optB88-vdW and 0.29 (25%) in RPBE. In rev-vdW-DF2, all of them were too strong. RPBE's error is mostly that of NH₃ and two alkanes, which it binds too weakly or not at all. In rev-vdW-DF2, 7 differences between them of over 0.2 eV (0.61 on average) were 25% off, and 100% had the right sign. So rev-vdW-DF2 missed our pass mark (0.2 eV and 25%, with differences under 50% off and 85% right in sign). Trends between faces are barely tested. No measured case had a halogen, a precursor or a large ligand, or was on Mo or a compound.", "A random 75 early fragments were searched again, about three times as hard and from another seed. In rev-vdW-DF2 that found a state over 0.1 eV lower (3% of a mean formation energy) in 6 of them, by at most 0.8 eV. The larger ones among them had had about 50 to 65 starts on PET-MAD, where later ones have 112."], "first_starts_that_became_something_else_on_PET-MAD": {"cyclo[C(CHCH3)CCHCHCH]* + H*": 1}, "adsorption_energy_eV": {"reaction": "cyclo[C(CHCH3)CHCHCHCH](g) → cyclo[C(CHCH3)CHCHCHCH]*", "rev-vdW-DF2": -1.34, "r²SCAN+rVV10": -1.61, "optB88-vdW": -1.26, "RPBE": 0.28, "range": "1.89 eV, 168% of their mean size (0.35 eV without RPBE)", "signs": "differ, but only by RPBE's"}, "formation_energy_eV": {"reaction": "7 CH4(g) → cyclo[C(CHCH3)CHCHCHCH]* + 10 H2(g)", "rev-vdW-DF2": 6.94, "r²SCAN+rVV10": 7.73, "optB88-vdW": 6.96, "RPBE": 9.32, "range": "2.38 eV, 31% of their mean size (0.79 eV without RPBE)", "signs": "agree"}, "desorption": {"about": "Whole, by detailed balance with an ideal gas, assuming that every collision sticks with no barrier, on 15 sites a nm². It may react sooner. The adsorbate's atoms vibrate harmonically on a rigid slab, with imaginary modes and those under 50 cm⁻¹ raised to that, which understates the entropy of what is loosely bound.", "°C": [200, 300, 400], "rev-vdW-DF2_zero_point_change_on_adsorbing_eV": -0.02, "free_energy_of_adsorption_at_10_Pa_eV": {"rev-vdW-DF2": [0.06, 0.36, 0.65], "r²SCAN+rVV10": [-0.21, 0.09, 0.38], "optB88-vdW": [0.15, 0.44, 0.73]}, "log10_rate_constant_per_s": {"rev-vdW-DF2": [4.6, 7.0, 8.7], "r²SCAN+rVV10": [1.7, 4.6, 6.7], "optB88-vdW": [5.5, 7.8, 9.3], "range": [3.8, 3.2, 2.6]}, "unbound_at_this_structure_or_too_weakly_bound_for_a_rate_in": ["RPBE"]}, "in_rev-vdW-DF2": {"bonded": "C to 1 Al (×2); C to 1 Ni (×2); C to 1 Al and 1 Ni", "bonds_to_the_slab_Å": {"C5–Al(s)": [2.11], "C8–Al(s)": [2.16], "C10–Ni(s)": [2.18], "C12–Ni(s)": [2.25], "C12–Al(s)": [2.54], "C14–Ni(s)": [2.12]}, "own_bonds_Å": {"C1–C5": 1.52, "C5–C7": 1.46, "C7–C8": 1.45, "C8–C10": 1.47, "C10–C12": 1.43, "C7–C14": 1.45, "C12–C14": 1.48}, "bader_charge_e": -1.28, "bader_charges_e": {"C1": 0.03, "C5": -0.46, "C7": -0.07, "C8": -0.42, "C10": -0.14, "C12": -0.24, "C14": -0.17}, "work_function_eV": {"clean": 4.89, "with_it": 4.14}, "d_band_centre_of_the_bonded_atoms_when_clean_eV": -1.53, "largest_move_of_a_slab_atom_Å": 0.2, "wavenumbers_cm-1": "58 97 109 175 200 216 245 280 303 417 437 559 613 630 693 746 752 779 856 857 878 950 968 974 1027 1036 1048 1145 1188 1259 1284 1314 1345 1355 1395 1434 1436 2897 2946 2964 2992 3054 3073 3100 3111", "poses_and_their_eV_above_it_on_the_structures_mesh": [["C to 1 Al (×2); C to 1 Ni (×2); C to 1 Al and 1 Ni", 0.0], ["C to 1 Al (×2); C to 1 Ni (×2); C to 1 Al and 1 Ni", 0.03], ["C to 1 Ni (×4); C to 1 Al", 0.14], ["C to 1 Ni (×2); C to 1 Al (×3)", 0.17], ["C to 1 Ni (×2); C to 1 Al (×3)", 0.2]], "structure_Å": "C1 0.00 0.00 3.07; H2 1.02 0.13 2.67; H3 0.00 0.34 4.12; H4 -0.21 -1.08 3.06; C5 -1.03 0.75 2.24; H6 -2.07 0.51 2.53; C7 -0.86 2.19 2.12; C8 0.40 2.90 2.12; H9 1.31 2.50 2.57; C10 0.13 4.34 2.03; H11 0.79 5.10 2.45; C12 -1.29 4.51 1.93; H13 -1.80 5.38 2.33; C14 -1.91 3.16 1.93; H15 -2.89 3.01 2.38; Al(s) -1.04 0.23 0.19; Al(s) 0.72 2.60 0.00; Ni(s) -0.23 5.03 0.00; Al(s) -2.75 5.03 -0.08; Ni(s) -1.98 2.67 -0.13"}, "run_times": ["a search for a fragment's poses with the learned potential PET-MAD (79 atoms): 688 s on 16 vCPUs (AMD EPYC).", "relaxations with a learned potential, and not DFT (79 atoms): 21 s on one shared H100.", "rev-vdW-DF2 relaxation of a slab, 6 runs (64 to 79 atoms): 23 to 120 s each on 16 vCPUs (AMD EPYC).", "rev-vdW-DF2 single point on a slab, with a search for lower electronic states, 3 runs (64 to 79 atoms): 11 to 185 s each on 16 vCPUs (AMD EPYC).", "r²SCAN+rVV10 single point on a slab, with a search for lower electronic states, 2 runs (64 to 79 atoms): 71 to 145 s each on 16 vCPUs (AMD EPYC).", "optB88-vdW single point on a slab, with a search for lower electronic states, 2 runs (64 to 79 atoms): 18 to 40 s each on 16 vCPUs (AMD EPYC).", "RPBE single point on a slab, with a search for lower electronic states, 2 runs (64 to 79 atoms): 17 to 30 s each on 16 vCPUs (AMD EPYC).", "rev-vdW-DF2 force constants of an adsorbate by finite differences in the DFT code, 3 runs (79 atoms): 241 to 314 s each on 16 vCPUs (AMD EPYC)."]}